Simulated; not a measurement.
{"formula": "Lu3Al5O12", "space_group": "Ia-3d", "property": "surface energy and band edges", "of": {"face": "(1 1 0)", "terminations": ["half a plane of O, with O at 0.13 Å and LuAlO at 0.35 Å beneath it as cut", "half a plane of O, with O at 0.50 Å and 2 Al at 0.69 Å beneath it as cut"]}, "method": {"name": "r²SCAN on a slab", "program": "dft"}, "notes": ["The cut leaves half of one plane on each side, and a face that ends in a whole plane can have very different values.", "The cut breaks 12.0 Al–O (1.76 to 1.92 Å) and 12.0 Lu–O (2.28 to 2.40 Å) bonds per nm², for the two new faces together.", "The slab's two sides differ, so its energy and stress are their means, and any pair of numbers is in the order of the terminations.", "The slab is bare and stoichiometric. A learned potential (PET-OMat) chose its cut.", "The remaining notes are on the crystal's structure and ground state.", "The gap in r²SCAN is typically 20 to 30% too narrow, by our tests."], "caution": "Some of these results are doubtful; see the notes after them.", "structure": {"cell": {"a": 11.898}, "sites": [["Lu", "24c", 0.125, 0, 0.25], ["Al", "16a", 0, 0, 0], ["Al", "24d", 0.375, 0, 0.25], ["O", "96h", 0.0298, 0.0522, 0.6495]], "relaxed_in": "r²SCAN", "starting_structure": "a calculated one from the Materials Project", "slab": {"atoms": 240, "thickness_A": 25.2, "surface_cell": {"a": 10.3, "b": 10.3, "gamma": 109.5}}}, "values": {"mean_surface_energy_J_per_m2": null, "ionisation_energy_eV": null, "electron_affinity_eV": null}, "ground_state": {"method": "r²SCAN", "program": "dft", "energy_above_hull_meV_per_atom": 0, "magnetic_order": "none"}, "notes_on_the_results": {"notes": ["As cut, the slab has an electric field inside, from a polar cut or from charge that passes between its sides, and it wasn't relaxed. Another termination of this face needn't have one. Such a field tilts a slab's levels, and makes its energy depend on its thickness. So its figures are unreliable, and none is given as a value."], "on_the_method": {"known_error": "None applies, since it gives no value."}}, "run_times": {"this_property": ["The learned potential PET-OMat, first guess at the structure, which DFT may not use (80 atoms): 11 s on 4 vCPUs (AMD EPYC).", "The learned potential PET-OMat, screening and relaxations of candidate slabs, 4 runs: from 9 s (at most 128 atoms) to 7.3 min (at most 200 atoms, 2 faces) on 16 vCPUs, summing to 12 min.", "r²SCAN single point, 11 runs: from 50 s (160 atoms, 4 k-points, cell with vacuum) to 14 min (240 atoms, 36 k-points, cell with vacuum) on 16 vCPUs (AMD EPYC), summing to 46 min.", "r²SCAN single point (240 atoms, 36 k-points, cell with vacuum): 22 min on 32 vCPUs (Intel Xeon).", "r²SCAN single point, 4 runs: from 28 s (80 atoms, 12 k-points) to 9.1 min (80 atoms, 275 k-points) on 4 vCPUs (AMD EPYC), summing to 13 min.", "r²SCAN relaxation in a fixed cell (160 atoms, 4 k-points, cell with vacuum, 13 steps): 3.8 min on 16 vCPUs (AMD EPYC).", "r²SCAN relaxation in a fixed cell, 3 runs (4 k-points, cell with vacuum): from 94 s (160 atoms, 7 steps) to 3.7 min (240 atoms, 7 steps) on 16 vCPUs (AMD EPYC), summing to 8.0 min.", "r²SCAN single point with band energies, 2 runs (240 atoms, 4 k-points, bands at 14 k-points, cell with vacuum): 7.6 to 8.9 min each on 16 vCPUs (AMD EPYC).", "r²SCAN single point with band energies (80 atoms, 2×2×2 k-mesh, bands at 1 k-point): 22 s on 4 vCPUs (AMD EPYC).", "HSE06 single point (80 atoms, 2×2×2 k-mesh): 35 s on 16 vCPUs (AMD EPYC).", "HSE06 single point, 2 runs (160 atoms, 4 k-points, cell with vacuum): 9.2 to 9.8 min each on 16 vCPUs (AMD EPYC).", "Together these used 41 vCPU-hours.", "These runs were for 4 cuts of its faces together."]}}